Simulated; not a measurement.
{"formula": "Ti2GeC", "space_group": "P6_3/mmc", "property": "the elastic constants, and the bulk, shear and Young's moduli", "method": {"name": "small strains, starting from the crystal as relaxed in vdW-DF-cx", "program": "VASP 6.6.1", "run_in": "vdW-DF-cx", "as_run": ["VASP strained the relaxed crystal, in vdW-DF-cx."], "in_general": "The cell is strained slightly along each independent direction, its atoms are relaxed, and the elastic constants are read from the stresses, in the ground state's own method and magnetic order. The moduli are Hill's means for a dense polycrystal at 0 K. They say how a perfect crystal gives at first, and nothing of when it yields or breaks. Our DFT code, VASP or ABINIT gives the forces and stresses, and our own scripts fit the constants to them. Outside our DFT code they also relax the atoms, and they correct VASP's stress for its cutoff."}, "notes": ["VASP strained the relaxed crystal, in vdW-DF-cx."], "structure": {"cell": {"a": 3.063, "c": 12.873}, "sites": [["Ti", "4f", "1/3", "2/3", 0.5897], ["Ge", "2c", "1/3", "2/3", 0.25], ["C", "2a", 0, 0, 0]], "relaxed_in": "vdW-DF-cx", "starting_structure": "a calculated one from the Materials Project"}, "values": {"bulk_modulus_in_GPa": 167, "shear_modulus_in_GPa": 114, "Young's_modulus_in_GPa": 279}, "notes_on_the_results": {"notes": ["Elastic constants in GPa (atoms relaxed under strains of about 2%, x along a and y in the plane of a and b): C₁₁ = 303, C₁₂ = 82.7, C₁₃ = 107, C₃₃ = 308, C₄₄ = 129.", "A polycrystal, by Hill's mean: bulk modulus 167 GPa, shear modulus 114 GPa, Young's modulus 279 GPa, Poisson's ratio 0.22."]}, "run_times": {"this_calculation": ["The learned potential PET-OMat, finite-difference Hessian to precondition DFT's relaxation, 4 runs (8 atoms): 9 to 12 s each on 4 vCPUs (AMD EPYC), summing to 39 s.", "VASP, vdW-DF-cx relaxation in a fixed cell for the elastic constants, 4 runs (8 atoms, 2,904 k-points, 3 steps): 8.9 to 53 min each on 16 vCPUs (AMD EPYC), summing to 2.1 h.", "Together these used 34 vCPU-hours."]}}